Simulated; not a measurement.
{"formula": "MgZrPtAu", "space_group": "F-43m", "property": "Bader charges", "method": {"name": "r²SCAN, with Bader's analysis of the density", "program": "our DFT code", "known_error": "In our tests on over 100 crystals, our DFT code's and VASP's mean charges of an element differed by 0.01 e in the median, and by about 0.3 e at most, in perchlorates, where our DFT code's match a calculation with all the electrons."}, "notes": ["A Bader charge is not an oxidation state: in a salt it's usually smaller, and in an alloy it also counts how the atoms share the space.", "Our own script averages the atoms' charges, and gives any maximum of the density on a bond between two like atoms of a non-metal or metalloid to those atoms.", "Electrons between the atoms, as in an electride, count as an atom's unless the density has a maximum there.", "The values leave out spin–orbit coupling."], "values": {"mean_charges_e": {"Mg": 1.61, "Zr": 1.8, "Pt": -1.89, "Au": -1.52}, "mean_basin_volumes_Å3": {"Mg": 5.6, "Zr": 13.3, "Pt": 27.4, "Au": 25.8}}, "structure": {"cell": {"a": 6.605}, "sites": [["Mg", "4a", 0, 0, 0], ["Zr", "4b", 0.5, 0.5, 0.5], ["Pt", "4c", 0.25, 0.25, 0.25], ["Au", "4d", 0.75, 0.75, 0.75]], "relaxed_in": "r²SCAN", "starting_structure": "a calculated one from the Alexandria database"}, "ground_state": {"method": "r²SCAN", "program": "our DFT code", "energy_above_hull_meV_per_atom": 84, "magnetic_order": "none"}, "run_times": {"this_property": ["Our DFT code, r²SCAN single point with Bader charges (4 atoms, 14×14×14 k-mesh): 15 s on 4 vCPUs (Intel Xeon)."]}}